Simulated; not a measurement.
{"material": "amorphous Ba₃₁Si₃₀Al₂₆Mg₁₃ oxide", "family": "silicate glasses and oxynitrides", "design": {"base": "Al", "second": "Si", "second_percent": 30, "third": "Ba", "third_percent": 31, "fourth": "Mg", "fourth_percent": 13, "nitrogen": 0}, "nominal_atomic_percent": {"Al": 10.7, "Ba": 12.76, "Mg": 5.35, "O": 58.85, "Si": 12.35}, "method": "One cell of this glass, which learned potentials quenched from the melt and DFT then relaxed. One cell's values scatter about the glass's. Springs kept the hot anions from pairing. So fast a quench leaves more disorder than a real glass has, and the composition may really crystallise or unmix. VASP then calculated the cells in r²SCAN+rVV10 at one k-point, without spin. A cell counts as relaxed if no force is over 0.15 eV/Å. A learned potential proposes how the ions follow a strain or a field, and directions in which it slides are pinned. That can leave one cell's modulus a fifth too high. The moduli are Voigt's averages, an upper bound. Neighbours are counted within 1.32 times the cation's usual distance to its three nearest anions, and their means are over the cations. The mean bond length averages each kind of bond's median. The formation energy is from the elements' crystals and molecules, whose runs had their own cutoff and k-meshes, with no correction. The electrons' responses are plain r²SCAN's. The spectrum is of independent electrons on a finer mesh, with the empty bands raised by HSE06's shift. Tauc's line is fitted where α is 30,000 to 200,000 per cm, and no gap is given where it ends well below the cells' lowest transitions. The index is at 633 nm, from ε∞ in a finite field, with that spectrum's dispersion.", "check_against_measurements": {"summary": "Against measurements on dense films and bulk glasses of oxides and oxynitrides, this method's mean error, and its root-mean-square error in a change, were: density 1% low and 5% (45 cases); Young's modulus 18% low and 21% (29 cases); index 1% high and 3% (34 cases); dielectric constant κ 3% low and 37% (76 cases); Tauc gap 13% low and 23% (31 cases, and 1 with no value). Over amorphous materials of all sorts, they were 1% high and 2% for 50 bond lengths, and 1% high and 13% for 53 coordination numbers. No formation energy or thermal conductivity was compared.", "properties": {"density": {"bar": "met", "least_change_taken_as_resolved": "12%"}, "Young's modulus": {"bar": "missed, with an error in a change of 21% (23% among films), against a bar of 11% and 64% for predicting no change", "least_change_taken_as_resolved": "26%"}, "refractive index": {"bar": "missed, with an error in a change of 4.1% among films, against a bar of 3.5% and 19% for predicting no change", "least_change_taken_as_resolved": "7%"}, "dielectric constant κ": {"bar": "missed, with an error in a change of 37% (45% among films), against a bar of 15% and 90% for predicting no change", "least_change_taken_as_resolved": "45%"}, "Tauc gap": {"bar": "missed, with an error in a change of 23%, against a bar of 9% and 39% for predicting no change", "least_change_taken_as_resolved": "26%"}, "mean bond length": {"bar": "missed, with an error in a change of 2.7% among films, against a bar of 2% and 22% for predicting no change", "least_change_taken_as_resolved": "4%"}, "mean coordination number": {"bar": "missed, with an error in a change of 13% (15% among films), against a bar of 10% and 69% for predicting no change", "least_change_taken_as_resolved": "17%"}}}, "atoms_in_the_cell": {"Al": 10, "Ba": 13, "Mg": 5, "O": 59, "Si": 13}, "density_g_per_cm3": 3.757, "youngs_modulus_gpa": 55.604, "mean_coordination": 4.902, "mean_bond_length_angstrom": 2.203, "formation_energy_ev_per_atom": -3.134, "static_dielectric_constant": 9.201, "refractive_index": 1.66, "tauc_gap_ev": 5.367, "bulk_modulus_gpa": 54.37, "shear_modulus_gpa": 20.911, "electronic_dielectric_constant": 2.704, "hse06_gap_between_levels_at_gamma_ev": 4.328, "failures": [], "structure_from_the_learned_potential": {"cubic_cell_side_angstrom": 11.58, "positions_angstrom": {"Al": [[1.967, 9.094, 10.625], [4.052, 4.869, 7.743], [2.078, 4.172, 1.114], [5.728, 4.51, 5.078], [1.369, 0.194, 6.489], [10.321, 11.166, 2.841], [6.924, 4.556, 7.797], [0.517, 0.086, 9.362], [8.038, 2.538, 6.782], [9.211, 8.878, 1.597]], "Ba": [[5.817, 7.822, 5.995], [8.324, 10.501, 9.529], [4.935, 0.161, 7.403], [2.439, 1.066, 3.423], [7.272, 1.097, 4.066], [0.187, 6.4, 11.071], [3.355, 0.646, 11.53], [10.899, 2.59, 1.59], [10.113, 2.774, 9.745], [9.428, 5.931, 3.91], [5.287, 9.694, 2.261], [5.955, 3.037, 10.786], [2.655, 7.158, 2.349]], "Mg": [[3.937, 6.365, 10.572], [2.776, 7.82, 8.034], [1.096, 9.978, 1.969], [1.139, 4.618, 3.66], [11.55, 9.072, 8.049]], "O": [[4.382, 9.034, 7.961], [5.461, 4.501, 1.813], [2.982, 4.142, 2.813], [8.438, 8.511, 3.186], [2.963, 10.728, 1.963], [1.603, 10.773, 10.397], [7.634, 5.84, 1.648], [4.407, 2.171, 1.722], [1.417, 9.025, 3.732], [2.437, 10.755, 5.52], [0.094, 3.567, 6.768], [6.772, 10.084, 4.565], [1.273, 8.252, 9.22], [1.205, 5.987, 7.064], [11.344, 3.381, 4.16], [8.112, 3.372, 8.347], [0.292, 1.206, 5.579], [9.668, 8.48, 8.208], [3.995, 8.809, 4.469], [0.255, 0.356, 2.666], [9.181, 6.291, 6.359], [9.336, 10.799, 4.269], [9.629, 7.271, 0.998], [10.436, 0.237, 9.739], [7.13, 1.094, 6.702], [2.104, 8.125, 6.115], [5.389, 3.95, 8.355], [11.171, 8.004, 6.28], [5.345, 10.697, 9.792], [5.256, 7.146, 1.948], [6.981, 6.241, 8.242], [2.619, 1.334, 7.038], [6.269, 8.258, 9.717], [10.663, 9.696, 1.975], [6.409, 5.729, 3.948], [9.132, 0.637, 1.989], [6.564, 0.241, 1.779], [7.08, 3.971, 6.077], [3.624, 6.247, 8.661], [0.735, 6.285, 4.494], [4.567, 5.298, 6.105], [0.668, 4.983, 1.832], [5.135, 3.179, 4.097], [8.169, 6.676, 10.6], [1.433, 8.482, 0.569], [1.15, 1.76, 9.154], [2.459, 3.826, 7.921], [9.483, 2.451, 5.795], [3.857, 1.916, 9.27], [7.918, 1.04, 11.191], [0.198, 4.686, 9.161], [0.642, 10.86, 7.762], [5.772, 5.754, 10.628], [9.505, 4.683, 0.177], [1.648, 2.546, 0.776], [3.738, 8.55, 10.491], [8.577, 8.738, 5.832], [8.231, 10.065, 0.657], [2.762, 5.408, 0.122]], "Si": [[2.511, 9.264, 4.859], [2.536, 2.176, 8.432], [4.915, 9.186, 9.505], [8.708, 6.044, 0.422], [6.144, 5.903, 2.316], [0.865, 7.051, 5.87], [6.758, 6.691, 9.789], [9.546, 7.773, 6.765], [0.897, 4.547, 7.771], [7.931, 0.132, 0.95], [11.08, 2.607, 5.564], [8.294, 9.571, 4.441], [4.493, 3.459, 2.615]]}}, "structure_relaxed_by_dft": {"cubic_cell_side_angstrom": 11.55, "positions_angstrom": {"Al": [[1.958, 9.073, 10.607], [4.039, 4.87, 7.719], [2.068, 4.155, 1.107], [5.718, 4.491, 5.068], [1.378, 0.194, 6.468], [10.293, 11.13, 2.854], [6.918, 4.553, 7.777], [0.525, 0.084, 9.338], [8.025, 2.519, 6.787], [9.176, 8.86, 1.568]], "Ba": [[5.75, 7.805, 5.978], [8.268, 10.511, 9.46], [4.922, 0.177, 7.389], [2.412, 1.08, 3.41], [7.27, 1.085, 4.077], [0.193, 6.365, 11.04], [3.382, 0.626, 11.505], [10.845, 2.587, 1.576], [10.079, 2.754, 9.731], [9.45, 5.96, 3.88], [5.283, 9.672, 2.241], [5.93, 3.057, 10.764], [2.641, 7.133, 2.352]], "Mg": [[3.932, 6.358, 10.544], [2.765, 7.823, 8.014], [1.081, 9.954, 1.963], [1.135, 4.593, 3.656], [11.486, 9.06, 8.049]], "O": [[4.362, 9.048, 7.95], [5.45, 4.478, 1.81], [2.971, 4.128, 2.812], [8.385, 8.494, 3.145], [2.954, 10.69, 1.971], [1.605, 10.753, 10.383], [7.623, 5.806, 1.636], [4.382, 2.149, 1.729], [1.378, 9.009, 3.733], [2.457, 10.738, 5.5], [0.104, 3.556, 6.728], [6.746, 10.062, 4.569], [1.262, 8.238, 9.201], [1.201, 5.98, 7.052], [11.297, 3.355, 4.126], [8.091, 3.363, 8.343], [0.295, 1.19, 5.553], [9.612, 8.449, 8.19], [3.974, 8.777, 4.417], [0.25, 0.358, 2.652], [9.243, 6.198, 6.367], [9.322, 10.738, 4.284], [9.612, 7.249, 0.995], [10.411, 0.201, 9.705], [7.143, 1.055, 6.735], [2.112, 8.114, 6.096], [5.378, 3.958, 8.33], [11.144, 8.0, 6.269], [5.328, 10.7, 9.795], [5.246, 7.127, 1.942], [6.975, 6.244, 8.201], [2.616, 1.351, 7.008], [6.261, 8.263, 9.686], [10.626, 9.672, 1.966], [6.409, 5.701, 3.94], [9.097, 0.63, 2.011], [6.536, 0.256, 1.771], [7.058, 3.934, 6.068], [3.623, 6.256, 8.633], [0.741, 6.269, 4.48], [4.541, 5.286, 6.073], [0.659, 4.968, 1.828], [5.122, 3.153, 4.098], [8.164, 6.668, 10.559], [1.42, 8.458, 0.576], [1.14, 1.758, 9.119], [2.449, 3.831, 7.905], [9.454, 2.418, 5.784], [3.848, 1.929, 9.257], [7.916, 1.066, 11.162], [0.18, 4.66, 9.141], [0.659, 10.826, 7.743], [5.766, 5.755, 10.593], [9.491, 4.66, 0.164], [1.638, 2.531, 0.762], [3.728, 8.544, 10.48], [8.534, 8.618, 5.783], [8.204, 10.053, 0.63], [2.761, 5.39, 0.121]], "Si": [[2.5, 9.247, 4.837], [2.53, 2.187, 8.409], [4.902, 9.187, 9.495], [8.692, 6.025, 0.411], [6.138, 5.883, 2.312], [0.865, 7.044, 5.857], [6.752, 6.694, 9.751], [9.524, 7.706, 6.758], [0.884, 4.538, 7.748], [7.909, 0.144, 0.944], [11.045, 2.59, 5.541], [8.261, 9.521, 4.431], [4.482, 3.441, 2.617]]}}, "run_times": ["melt and quench on the learned potential PET-MAD-S 1.6 (with VASP's single points, to correct its pressure), 6 runs (95 to 104 atoms): 3,481 to 4,242 s each on 4 vCPUs (Intel Xeon).", "r²SCAN+rVV10 relaxation in VASP, 6 runs (95 to 104 atoms): 239 to 1,730 s each on 16 vCPUs (AMD EPYC, Intel Xeon).", "r²SCAN response to a field in VASP, 4 runs (95 to 104 atoms): 1,079 to 1,540 s each on 16 vCPUs (AMD EPYC, Intel Xeon).", "r²SCAN+rVV10 force constants in VASP, 4 runs (95 to 104 atoms): 404 to 666 s each on 16 vCPUs (AMD EPYC, Intel Xeon).", "r²SCAN+rVV10 elastic constants in VASP, 6 runs (95 to 104 atoms): 720 to 1,148 s each on 16 vCPUs (AMD EPYC, Intel Xeon).", "HSE06 levels in VASP, 4 runs (95 to 104 atoms): 168 to 342 s each on 16 vCPUs (AMD EPYC, Intel Xeon).", "r²SCAN optical spectrum in VASP, 4 runs (95 to 104 atoms): 546 to 801 s each on 16 vCPUs (AMD EPYC, Intel Xeon)."]}